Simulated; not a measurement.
{"material": "amorphous Ge₄₉As₁₁Se₃₁Te₉", "family": "selector and phase-change alloys", "design": {"base": "Ge", "second": "Te", "second_percent": 9, "third": "As", "third_percent": 11, "fourth": "Se", "fourth_percent": 31}, "nominal_atomic_percent": {"As": 11.0, "Ge": 49.0, "Se": 31.0, "Te": 9.0}, "method": "One cell of this glass, which learned potentials quenched from the melt and DFT then relaxed. One cell's values scatter about the glass's. The melts were cooled under a load, which was chosen to bring six trial glasses near their measured densities. So fast a quench leaves more disorder than a real glass has, and the composition may really crystallise or unmix. VASP then calculated the cells in r²SCAN+rVV10 at one k-point, without spin. A cell counts as relaxed if no force is over 0.15 eV/Å. A learned potential proposes how the ions follow a strain or a field, and directions in which it slides are pinned. That can leave one cell's modulus a fifth too high. The moduli are Voigt's averages, an upper bound. Neighbours are counted within 0.4 Å of the sum of their covalent radii but not across four-membered rings, and their means are over the atoms. The mean bond length averages each kind of bond's median. The formation energy is from the elements' crystals and molecules, whose runs had their own cutoff and k-meshes, with no correction. The electrons' responses are plain r²SCAN's. The spectrum is of independent electrons on a finer mesh, with the empty bands raised by HSE06's shift. Tauc's line is fitted where α is 100,000 to 400,000 per cm. The index is at 1550 nm, from that spectrum alone. The index leaves out the defects' absorption, below the Tauc gap or under 0.25 eV in r²SCAN. A nearly gapless cell's index can be a fifth from the others'.", "check_against_measurements": {"summary": "Against measurements on chalcogenide films and glasses, this method's mean error, and its root-mean-square error in a change, were: density 3% low and 4% (32 cases, and 1 with no value); Young's modulus 14% low and 20% (32 cases); index 7% high and 11% (18 cases); dielectric constant κ 4% high and 24% (8 cases, and 2 with no value); Tauc gap 22% low and 29% (27 cases). Over amorphous materials of all sorts, they were 1% high and 2% for 50 bond lengths, and 1% high and 13% for 53 coordination numbers. Between like materials the Tauc gap did no better than predicting no change. There were too few cases to judge dielectric constant κ. No formation energy or thermal conductivity was compared.", "properties": {"density": {"bar": "met", "least_change_taken_as_resolved": "10%"}, "Young's modulus": {"bar": "missed, with an error in a change of 20%, against a bar of 13% and 44% for predicting no change", "least_change_taken_as_resolved": "22%"}, "refractive index": {"bar": "missed, with an error in a change of 11%, against a bar of 3.5% and 22% for predicting no change", "least_change_taken_as_resolved": "13%"}, "mean bond length": {"bar": "missed, with an error in a change of 2.7% among films, against a bar of 2% and 22% for predicting no change", "least_change_taken_as_resolved": "4%"}, "mean coordination number": {"bar": "missed, with an error in a change of 13% (15% among films), against a bar of 10% and 69% for predicting no change", "least_change_taken_as_resolved": "17%"}}, "failed": {"Tauc gap, between like materials": "an error in a change of 29%, against a bar of 9% and 24% for predicting no change"}}, "atoms_in_the_cell": {"As": 10, "Ge": 47, "Se": 30, "Te": 9}, "density_g_per_cm3": 4.99, "youngs_modulus_gpa": 35.558, "mean_coordination": 3.083, "mean_bond_length_angstrom": 2.517, "formation_energy_ev_per_atom": -0.017, "static_dielectric_constant": 23.67, "refractive_index": 4.334, "tauc_gap_ev": 0.471, "bulk_modulus_gpa": 23.74, "shear_modulus_gpa": 14.219, "electronic_dielectric_constant": 14.2, "hse06_gap_between_levels_at_gamma_ev": 0.762, "failures": [], "structure_from_the_learned_potential": {"cubic_cell_side_angstrom": 13.802, "positions_angstrom": {"As": [[10.237, 11.554, 12.168], [7.552, 1.826, 0.883], [0.391, 9.438, 1.257], [8.947, 1.078, 2.815], [13.651, 7.264, 0.255], [1.876, 8.749, 7.974], [12.282, 0.066, 11.647], [11.282, 0.203, 1.529], [7.249, 8.145, 4.591], [8.428, 9.833, 12.093]], "Ge": [[1.758, 1.969, 0.65], [11.533, 12.219, 6.414], [3.156, 5.678, 10.015], [0.102, 1.587, 10.532], [10.465, 11.831, 0.807], [4.959, 4.494, 5.877], [8.516, 5.344, 10.262], [8.209, 6.131, 2.112], [5.208, 6.55, 9.013], [3.555, 7.871, 0.478], [8.423, 8.718, 2.351], [5.358, 2.612, 9.679], [0.328, 10.486, 12.85], [10.126, 3.296, 3.028], [0.984, 6.818, 9.425], [0.183, 4.473, 8.176], [4.136, 8.015, 7.226], [13.518, 3.531, 0.052], [9.643, 9.31, 9.948], [11.845, 10.649, 9.665], [7.334, 13.316, 13.794], [10.896, 1.623, 7.909], [2.072, 0.069, 10.963], [1.288, 7.352, 11.932], [3.346, 0.949, 4.194], [6.027, 4.47, 8.083], [6.47, 3.987, 4.058], [5.167, 9.341, 5.279], [5.24, 1.15, 7.572], [2.5, 10.423, 9.606], [13.426, 1.595, 4.861], [5.814, 10.291, 11.952], [0.532, 12.928, 12.653], [3.482, 7.118, 2.992], [3.353, 6.306, 5.473], [6.948, 1.595, 4.168], [9.306, 9.043, 5.993], [11.939, 10.191, 2.024], [12.966, 5.783, 4.781], [4.543, 0.553, 11.6], [11.874, 1.618, 13.456], [9.495, 2.497, 13.245], [4.361, 12.636, 7.094], [13.268, 13.644, 2.866], [10.536, 7.006, 7.536], [8.092, 12.029, 7.471], [7.909, 7.84, 13.615]], "Se": [[13.687, 3.791, 11.399], [1.292, 4.944, 5.857], [10.768, 8.421, 3.13], [8.381, 4.72, 7.976], [3.016, 3.353, 9.469], [11.818, 4.89, 6.937], [7.98, 9.363, 8.19], [5.775, 9.013, 0.36], [12.935, 11.474, 3.817], [6.668, 6.695, 10.969], [2.223, 2.656, 2.953], [9.353, 11.522, 5.353], [5.143, 12.388, 13.324], [11.096, 0.85, 5.48], [13.471, 1.669, 8.175], [3.193, 5.905, 12.537], [1.035, 12.272, 9.392], [1.335, 13.348, 1.156], [2.533, 9.659, 12.047], [8.812, 3.076, 11.026], [4.656, 11.382, 9.175], [8.219, 11.75, 1.628], [12.544, 9.156, 11.734], [7.397, 1.136, 6.487], [3.68, 2.403, 6.135], [12.518, 3.491, 3.42], [3.898, 2.137, 13.366], [5.311, 0.251, 3.085], [5.948, 11.581, 5.653], [10.385, 12.987, 8.631]], "Te": [[10.673, 6.798, 10.346], [10.158, 4.775, 0.775], [8.854, 5.004, 4.623], [5.931, 4.897, 1.697], [3.125, 9.661, 3.661], [8.561, 13.454, 11.509], [12.265, 9.127, 7.387], [2.16, 12.893, 5.651], [1.207, 5.938, 2.117]]}}, "structure_relaxed_by_dft": {"cubic_cell_side_angstrom": 13.673, "positions_angstrom": {"As": [[10.589, 11.814, 11.902], [7.395, 1.909, 0.654], [0.355, 9.002, 1.286], [8.73, 1.222, 2.688], [13.045, 7.359, 13.387], [1.7, 8.794, 7.814], [12.213, 0.08, 11.798], [11.276, 0.137, 1.777], [6.9, 7.921, 4.676], [8.277, 9.535, 12.062]], "Ge": [[1.928, 1.986, 0.611], [11.423, 11.926, 6.167], [3.301, 5.839, 9.9], [0.065, 1.6, 10.33], [10.51, 11.76, 0.749], [4.997, 4.625, 5.985], [8.643, 4.955, 10.362], [7.99, 6.399, 1.487], [5.341, 7.158, 9.245], [3.325, 7.698, 0.556], [8.071, 8.717, 2.592], [5.423, 2.8, 9.674], [0.42, 10.398, 12.905], [9.967, 3.408, 3.006], [1.059, 6.821, 9.237], [0.243, 4.575, 8.157], [3.981, 7.981, 7.207], [13.516, 3.52, 0.029], [9.429, 9.253, 9.879], [11.66, 10.487, 9.317], [7.338, 13.201, 13.518], [10.893, 1.589, 7.815], [2.053, 0.152, 10.879], [1.195, 7.259, 11.695], [3.326, 1.123, 4.19], [5.91, 4.885, 8.282], [6.485, 4.208, 4.129], [4.969, 9.303, 5.279], [5.317, 1.254, 7.583], [2.447, 10.352, 9.507], [13.299, 1.66, 4.839], [5.756, 10.106, 11.737], [0.66, 12.802, 12.648], [3.301, 7.031, 3.029], [3.304, 6.298, 5.481], [6.875, 1.803, 4.176], [9.141, 8.71, 5.84], [11.818, 9.995, 2.01], [12.912, 5.871, 4.498], [4.589, 0.502, 11.407], [11.814, 1.623, 13.632], [9.529, 2.511, 13.181], [4.307, 12.621, 7.122], [13.346, 13.449, 2.935], [10.296, 6.677, 7.485], [7.918, 11.71, 7.343], [7.484, 7.317, 12.911]], "Se": [[13.315, 3.728, 11.216], [1.259, 5.011, 5.806], [10.577, 8.275, 3.117], [8.296, 4.619, 8.035], [3.04, 3.448, 9.586], [11.725, 4.692, 7.015], [7.838, 9.122, 8.049], [5.6, 8.623, 0.165], [13.021, 11.212, 3.753], [6.641, 5.427, 11.583], [2.198, 2.831, 2.907], [9.175, 11.248, 5.198], [5.143, 12.214, 13.174], [10.986, 0.898, 5.402], [13.394, 1.435, 8.013], [2.928, 5.755, 12.478], [1.01, 12.211, 9.333], [1.585, 13.226, 1.215], [2.511, 9.511, 11.869], [9.301, 2.719, 10.823], [4.653, 11.238, 9.16], [8.203, 11.62, 1.423], [12.334, 9.192, 11.834], [7.452, 1.159, 6.412], [3.701, 2.502, 6.187], [12.362, 3.46, 3.27], [4.098, 2.083, 13.264], [5.288, 0.379, 3.102], [5.845, 11.536, 5.594], [10.442, 12.62, 8.481]], "Te": [[10.54, 6.784, 10.329], [10.119, 4.846, 0.685], [8.893, 5.082, 4.654], [5.818, 4.891, 1.728], [3.039, 9.652, 3.486], [8.393, 13.024, 11.119], [11.956, 9.036, 7.045], [2.124, 12.883, 5.626], [0.951, 6.027, 2.291]]}}, "run_times": ["melt and quench on a learned NEP in LAMMPS, and an anneal on PET-MAD-S 1.6, 6 runs (96 to 102 atoms): 783 to 1,378 s each on 4 vCPUs (AMD EPYC, Intel Xeon).", "r²SCAN+rVV10 relaxation in VASP, 6 runs (96 to 102 atoms): 295 to 1,997 s each on 16 vCPUs (AMD EPYC, Intel Xeon).", "r²SCAN response to a field in VASP, 3 runs (96 to 102 atoms): 1,719 to 2,413 s each on 16 vCPUs (AMD EPYC, Intel Xeon).", "r²SCAN+rVV10 force constants in VASP, 3 runs (96 to 102 atoms): 546 to 722 s each on 16 vCPUs (AMD EPYC).", "r²SCAN+rVV10 elastic constants in VASP, 6 runs (96 to 102 atoms): 624 to 1,322 s each on 16 vCPUs (AMD EPYC, Intel Xeon).", "HSE06 levels in VASP, 4 runs (96 to 102 atoms): 160 to 242 s each on 16 vCPUs (AMD EPYC, Intel Xeon).", "r²SCAN optical spectrum in VASP, 4 runs (96 to 102 atoms): 360 to 828 s each on 16 vCPUs (AMD EPYC).", "r²SCAN response to a field in VASP, with no result: 113 s on 16 vCPUs (AMD EPYC)."]}